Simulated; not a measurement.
{"formula": "Sc2Ni2Sn", "space_group": "Cmmm", "property": "orbital make-up of the electronic states", "method": {"name": "r²SCAN, with Löwdin's projections of the states", "program": "our DFT code", "known_error": "In our tests on 61 crystals, our DFT code and VASP agreed within 0.05 eV on a centre and 1 point on a share nine times in ten, but another choice of orbitals often changes a share by 10 to 60% of itself, and typically moves a centre by 0.1 eV, or by 0.3 for an early metal's d and 0.7 for a metal's p."}, "notes": ["Our DFT code projects the states on free atoms' orbitals, made orthogonal by Löwdin's method, and our own script averages over energy, so counts and shares are approximate.", "A shell's centre is the mean energy of the middle 80% of its filled states, over all its element's atoms, and its marks are the means around their 10% and 90% points. Its count includes its share of the bonds, so a formally empty shell has one too.", "Energies are from the Fermi level, and states are counted down to −12 eV, or −17 for Sc 3d, Sn 5s and Sn 5p. A shell may have gaps between its marks, so its centre is a mean and needn't be a level. Weight in a distant band can pull a mark far out, and the centre too.", "Densities of states are of both spins, and are converged to about 5%, except beside narrow peaks and in dips. Those at the Fermi level are averaged over about 0.1 eV, so beside a steep edge they take in its tail.", "The rest of the states lies in shells that aren't named, such as most elements' outer s, or in no orbital, as between the atoms. Most metals' empty p shells aren't projected on, so their neighbours' counts and shares take in part of that weight.", "The d shell of Sc is wide enough to take in part of the neighbours' states, so its weight in the filled states and at the Fermi level can be too high.", "These states are calculated without spin–orbit coupling, which would split Sn 5p."], "values": {"filled_shells": {"Sc 3d": {"electrons_per_atom": 1.9, "centre_eV": -2.19, "lower_mark_eV": -4.6, "upper_mark_eV": -0.4}, "Ni 3d": {"electrons_per_atom": 8.9, "centre_eV": -2.03, "lower_mark_eV": -3.1, "upper_mark_eV": -0.9}, "Sn 5s": {"electrons_per_atom": 1.5, "centre_eV": -7.82, "lower_mark_eV": -9.4, "upper_mark_eV": -3.6}, "Sn 5p": {"electrons_per_atom": 3.2, "centre_eV": -2.92, "lower_mark_eV": -5.6, "upper_mark_eV": -0.7}}, "states_at_the_fermi_level_per_eV_per_atom": 0.6, "mean_states_per_eV_per_atom_in_ranges_from_the_fermi_level": {"−1.5 to 0 eV": 1.09, "−0.3 to 0 eV": 0.63, "0 to 0.3 eV": 0.67, "0 to 1.5 eV": 0.7}, "shares_at_the_fermi_level_percent": {"Sc 3d": 41, "Ni 3d": 25, "Sn 5p": 16, "Sn 5s": 1, "the rest": 17}, "states_at_the_fermi_level_per_eV_per_atom_of_its_element": {"Sc 3d": 0.61, "Ni 3d": 0.38, "Sn 5s": 0.041, "Sn 5p": 0.47}}, "structure": {"cell": {"a": 3.893, "b": 13.369, "c": 3.329}, "sites": [["Sc", "4i", 0, 0.1401, 0], ["Ni", "4j", 0, 0.3044, 0.5], ["Sn", "2c", 0.5, 0, 0.5]], "relaxed_in": "r²SCAN", "starting_structure": "a calculated one from the Alexandria database"}, "ground_state": {"method": "r²SCAN", "program": "our DFT code", "energy_above_hull_meV_per_atom": 20, "magnetic_order": "none"}, "notes_on_the_results": {"notes": ["Within 1.5 eV of the Fermi level the density of states, per eV and atom and averaged over about 0.1 eV, is highest (2.52) at −1.40 eV. It stays above half of that from −1.78 to −1.18 eV, which reaches beyond those 1.5 eV. Within 1.5 eV of the Fermi level it is lowest (0.58) at +0.70 eV.", "The remaining notes are on the crystal's structure and ground state.", "Another structure of this formula, a measured one (COD 1539766) in space group P4/mbm, lies 7 meV per atom below the crystal."]}, "run_times": {"this_property": ["Our DFT code, r²SCAN single point with density of states (5 atoms, 1,100 k-points, 6,480-point k-mesh for the density of states): 25 s on 16 vCPUs (Intel Xeon)."]}}